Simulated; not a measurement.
{"formula": "Rb2KTlF4", "space_group": "P2/m", "property": "effective masses", "method": {"name": "r²SCAN without spin–orbit coupling or phonons, as the bare bands' conductivity masses, averaged over each edge's carriers at 300 K", "program": "The DFT code and BoltzTraP2 26.3.1"}, "notes": ["A carrier's mass is the harmonic mean over directions.", "The distance to the next band is the least at one k-point, among the states within 0.1 eV of the edge.", "Spin–orbit coupling on its heavy atoms can change the masses markedly.", "Coordinates of k are in the reciprocal axes of the conventional cell.", "The remaining notes are on the crystal's structure and ground state.", "Without spin–orbit coupling, the gap in r²SCAN of a halide of Tl or Pb is typically about 10% too narrow.", "With spin–orbit coupling a gap in r²SCAN is usually too narrow, so it needn't be nearer the real one than the gap without."], "caution": "Some of these results are doubtful; see the notes after them.", "structure": {"cell": {"a": 6.788, "b": 3.914, "c": 6.791, "beta": 109.27}, "sites": [["Rb", "1a", 0, 0, 0], ["Rb", "1f", 0, 0.5, 0.5], ["K", "1e", 0.5, 0.5, 0], ["Tl", "1g", 0.5, 0, 0.5], ["F", "2m", 0.2606, 0, 0.7592], ["F", "2n", 0.2554, 0.5, 0.2445]], "relaxed_in": "r²SCAN", "starting_structure": "a calculated one from the Alexandria database"}, "values": {"electron_mass_mₑ": 0.7, "electron_masses_by_direction_mₑ": {"at 7° from the normal to the bc plane": 0.57, "along b": 0.64, "at 7° from c": 1.1}, "electron_density_of_states_mass_mₑ": 0.73, "effective_density_of_conduction_states_at_300_K_per_cm3": 1.6e+19, "conduction_bottom_at": "zone-boundary point k = (0.5, 0, 0)", "distance_to_the_next_conduction_band_eV": 0.91, "hole_mass_mₑ": 3.4, "hole_masses_by_direction_mₑ": {"along b": 1.7, "along [10−1]": 4.4, "along [101]": 14}, "hole_density_of_states_mass_mₑ": 4.9, "effective_density_of_valence_states_at_300_K_per_cm3": 2.7e+20, "valence_top_at": "zone-boundary point k = (0.5, 0.5, 0)", "distance_to_the_next_valence_band_eV": 1.58}, "ground_state": {"method": "r²SCAN", "program": "dft", "energy_above_hull_meV_per_atom": 17, "magnetic_order": "none"}, "notes_on_the_results": {"notes": ["HSE06 puts the valence top at zone-boundary point k = (0, 0.5, 0.5), so the holes' masses may differ from these."], "on_the_method": {"known_error": "We have no test on bands as narrow as its holes', whose masses depend strongly on the functional, and whose real carriers often hop as small polarons."}}, "run_times": {"this_property": ["r²SCAN single point with band energies (8 atoms, 54 k-points, bands at 100 k-points): 21 s on 4 vCPUs (Intel Xeon).", "r²SCAN single point with band energies, 4 runs (8 atoms, 54 k-points): from 7 s (bands at 320 k-points) to 15 s (bands at 284 k-points) on 16 vCPUs, summing to 39 s.", "BoltzTraP2, band interpolation and Boltzmann transport (8 atoms, 2 bands, 609 irreducible k-points): 6 s on 4 vCPUs (AMD EPYC).", "Together these used 12 vCPU-minutes."]}}